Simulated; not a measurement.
{"material": "amorphous As₂₅Se₆₀Te₁₅", "nominal_atomic_percent": {"As": 25.0, "Se": 60.0, "Te": 15.0}, "how_its_cells_were_made": "A learned potential (a NEP) cooled 6 melts of about 100 atoms (starting temperature 1200 K) at 0.7 K/ps, under 0.3 GPa, and another, PET-MAD, annealed them. VASP, in r²SCAN+rVV10 without spin, then relaxed each glass's atoms and volume at 0 K. The melts were cooled under a load, which was chosen to bring six trial glasses near their measured densities. So fast a quench leaves more disorder than a real glass has, and the composition may really crystallise or unmix.", "cell": "Number 3 of 6. One cell's values scatter about the glass's.", "atoms_in_the_cell": {"As": 24, "Se": 59, "Te": 15}, "structure": {"method": "A learned potential's quench, last relaxed in r²SCAN+rVV10 by our DFT code.", "cubic_cell_side_angstrom": 14.274, "positions_angstrom": {"As": [[1.91, 9.66, 10.04], [4.41, 14.03, 13.76], [5.4, 13.94, 1.79], [6.55, 4.85, 10.49], [9.6, 10.79, 6.38], [2.19, 3.65, 1.71], [11.47, 6.94, 13.28], [10.22, 4.78, 4.05], [4.75, 1.92, 9.91], [11.4, 7.43, 9.83], [3.95, 12.15, 5.86], [9.76, 2.97, 1.53], [4.87, 6.04, 1.14], [3.98, 10.89, 12.66], [10.89, 7.99, 2.14], [5.77, 2.98, 2.57], [12.25, 2.11, 13.66], [8.77, 12.69, 1.15], [13.82, 14.21, 9.38], [14.03, 4.58, 10.97], [1.97, 7.28, 12.81], [2.09, 2.5, 12.58], [10.76, 7.17, 6.6], [7.75, 14.06, 9.52]], "Se": [[8.88, 6.01, 5.61], [7.07, 2.63, 4.57], [2.12, 4.11, 10.79], [7.01, 4.56, 8.13], [4.77, 5.23, 13.12], [12.05, 3.68, 1.2], [2.67, 12.39, 14.06], [6.96, 1.41, 1.12], [12.41, 0.84, 3.36], [0.64, 3.76, 14.1], [10.4, 2.04, 10.73], [3.44, 11.53, 3.51], [12.83, 13.11, 12.64], [1.44, 9.57, 12.96], [5.86, 12.64, 12.51], [1.95, 14.22, 9.09], [9.81, 1.76, 13.72], [5.4, 14.04, 8.97], [2.58, 4.1, 5.06], [5.79, 8.19, 0.45], [7.97, 11.67, 9.34], [9.44, 7.92, 8.49], [5.3, 8.28, 3.6], [10.14, 1.19, 3.25], [2.0, 1.24, 1.88], [0.73, 4.24, 3.62], [3.67, 7.87, 9.9], [13.53, 11.92, 9.95], [6.85, 7.84, 12.61], [11.0, 1.34, 8.6], [14.09, 6.89, 11.67], [9.81, 12.57, 4.72], [10.41, 4.4, 10.4], [10.88, 9.16, 5.16], [9.53, 6.8, 0.58], [7.47, 9.72, 6.0], [3.33, 1.16, 3.86], [1.85, 10.1, 7.54], [12.04, 6.29, 3.63], [6.78, 2.48, 10.98], [6.95, 4.95, 1.88], [8.65, 5.36, 11.6], [12.87, 0.0, 0.46], [3.01, 6.31, 5.98], [12.63, 8.39, 0.54], [3.26, 11.56, 10.43], [12.87, 8.8, 8.46], [6.67, 11.89, 1.9], [1.51, 6.65, 0.89], [4.86, 3.6, 8.05], [4.11, 9.98, 6.87], [9.46, 11.02, 13.75], [4.26, 2.97, 13.56], [1.9, 1.8, 7.61], [10.37, 11.61, 2.63], [11.01, 3.55, 5.98], [13.59, 4.9, 8.58], [10.8, 8.72, 11.74], [6.25, 12.75, 5.57]], "Te": [[1.4, 0.22, 5.46], [0.85, 8.48, 4.38], [10.68, 11.74, 9.56], [5.76, 0.99, 6.15], [8.72, 0.97, 7.31], [13.02, 13.75, 6.87], [10.26, 12.84, 12.13], [5.79, 9.07, 10.63], [1.07, 12.4, 3.09], [5.46, 6.47, 5.5], [13.5, 10.77, 4.44], [7.74, 8.92, 3.55], [2.21, 8.82, 2.07], [13.17, 2.11, 5.58], [0.5, 7.07, 7.98]]}}, "density": {"method": "The volume that VASP's r²SCAN+rVV10 gave after the learned potential's quench.", "known_error": "It was about 4% under the measured density in 32 chalcogenide glasses and films.", "g_per_cm3": 4.78}, "thermal_conductivity": {"method": "Calculated by the harmonic theory of Allen and Feldman, in r²SCAN+rVV10 without spin, by our plane-wave PAW DFT code. That relaxed the cell's atoms again at its volume, to 0.003 eV/Å, and found its force constants by perturbation theory, at 300 eV and Γ. They were interpolated to 4×4×4 wavevectors, with the long-ranged forces of the Born charges. A mode's diffusivity sums its couplings to the others by the heat flux, and we gave that sum's delta function a Gaussian's standard deviation of 0.35 meV, which is four spacings of the lower half of the modes. The modes have Bose–Einstein statistics, and the structure is frozen at every temperature. Anharmonicity, the long free paths of sound waves, any electrons' heat and a film's interfaces are left out.", "known_error": "It usually reads low, and it failed its check on changes. For about 35 chalcogenide glasses and films at room temperature, it gave a median of about 0.75 of the measured value, and 0.6 to 1.15 for eight in ten. Most bulk selenides read about 0.7, as did Ge₂Sb₂Te₅, the best-measured film, while one laboratory's films and two Te-rich glasses mostly read high. It followed the changes among bulk Ge–Ga–Se glasses, but among like tellurides it did worse than assuming none. Other temperatures are unchecked, and many such glasses soften or crystallise below 600 K.", "at_300_k_w_per_m_k": 0.152, "along_x_y_and_z_at_300_k_w_per_m_k": [0.122, 0.145, 0.189], "by_temperature_w_per_m_k": {"100 K": 0.141, "150 K": 0.147, "200 K": 0.15, "250 K": 0.151, "300 K": 0.152, "400 K": 0.153, "500 K": 0.153, "600 K": 0.153}}, "dielectric_response": {"method": "Perturbation theory in r²SCAN+rVV10 by our DFT code, on one shifted k-point, with the ions' part from the harmonic modes at Γ. One soft mode can dominate that part in a cell.", "known_error": "These weren't checked against measurements, and defect levels in a quenched cell's gap can inflate them. In 99 chalcogenide cells the electronic constant was a median 6% above that of a method in VASP, and the static one 9%. In this cell, the program warned that the k-points may be too few for this response.", "electronic_dielectric_constant": 11.1, "static_dielectric_constant": 17.5, "mean_born_charges_e": {"As": 1.89, "Se": -1.01, "Te": 0.95}}, "run_times": ["r²SCAN+rVV10 relaxation, perturbation theory with a field and Allen–Feldman sums in our DFT code (98 atoms): 1,076 s on 16 vCPUs (AMD EPYC)."]}